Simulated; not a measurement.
{"series": "O as an interstitial at the grain boundaries of RhAl (CsCl type)", "what_changes": "the boundary", "about": "These values are gathered from the members' own records, and the series may have further members that aren't given here. A pair of members is compared in the methods that have both. The methods disagree on it if two put it in opposite orders, each by more than any stated margin, and it's otherwise too close to tell if one is within that margin. Signs are counted likewise. A percentage is null where the mean size is within the margin. Agreement between methods doesn't show that they're right.", "quantities": [{"quantity": "segregation energy, in eV: the guest's lowest form at the boundary less its lowest in the bulk, so negative where it's bound", "methods_and_checks": ["r²SCAN relaxations, from a learned potential's search, with the other methods as single points on those structures, scaled to their own lattices. They're at 0 K, with one guest in a small periodic cell. A guest is kept to its named sort of site, in the bulk too, though it may prefer another. In our tests on 6 cases in conducting compounds, twice the area moved the lowest segregation energy by 0.03 eV on average (3% of the mean size, and at most 0.05 eV), and the change in the work of separation by 0.02 eV on average (2% of the mean size, and at most 0.03 eV). Harder searches on other potentials found a form over 0.05 eV lower, in the bulk or at the boundary, in 1 of 20 random cases, and on the faces in 1 of 20. The wider cells were of NiAl, RuAl and TiN, the searches were in those, ZrN and TaN, and neither had a silicide or an antisite. An added guest in a conducting compound has many forms. The perfect crystal's energy, from which a segregation energy counts, is corrected to a cell of 432 sites, by r²SCAN's change there, in every method. Too few measurements could be compared to pass or fail our segregation energies in conducting compounds. Against the only one, a loosely measured free energy in NiAl, r²SCAN bound the guest too strongly, by 438% of the measured size."], "members": [{"member": "Σ3 (112)[1-10] symmetric tilt boundary", "r²SCAN": -1.61, "PBEsol": -1.56, "RPBE": -1.43}, {"member": "Σ5 (310)[001] symmetric tilt boundary", "r²SCAN": -2.87, "PBEsol": -2.74, "RPBE": -2.56}, {"member": "Σ3 (111)[1-10] symmetric tilt boundary", "r²SCAN": -1.14, "PBEsol": -1.07, "RPBE": -1.01}], "agreement": {"margin": 0.05, "all methods": {"on_each_member's_sign": {"agree": 3, "disagree": 0}, "on_each_pair's_order": {"agree": 3, "disagree": 0}}, "PBEsol against r²SCAN": {"on_each_member's_sign": {"agree": 3, "disagree": 0}, "on_each_pair's_order": {"agree": 3, "disagree": 0}, "mean_difference": 0.0833, "mean_absolute_difference_as_percent_of_the_mean_size": 4.4, "mean_absolute_difference_in_changes_between_members_as_percent_of_their_mean_size": 4.6}, "RPBE against r²SCAN": {"on_each_member's_sign": {"agree": 3, "disagree": 0}, "on_each_pair's_order": {"agree": 3, "disagree": 0}, "mean_difference": 0.207, "mean_absolute_difference_as_percent_of_the_mean_size": 11.0, "mean_absolute_difference_in_changes_between_members_as_percent_of_their_mean_size": 10.4}}}, {"quantity": "change in the ideal work of separation, in eV for each guest, when the boundary is parted into two free faces, with the guest in its lowest form on or just under either face", "methods_and_checks": ["r²SCAN relaxations, from a learned potential's search, with the other methods as single points on those structures, scaled to their own lattices. They're at 0 K, with one guest in a small periodic cell. A guest is kept to its named sort of site, in the bulk too, though it may prefer another. In our tests on 6 cases in conducting compounds, twice the area moved the lowest segregation energy by 0.03 eV on average (3% of the mean size, and at most 0.05 eV), and the change in the work of separation by 0.02 eV on average (2% of the mean size, and at most 0.03 eV). Harder searches on other potentials found a form over 0.05 eV lower, in the bulk or at the boundary, in 1 of 20 random cases, and on the faces in 1 of 20. The wider cells were of NiAl, RuAl and TiN, the searches were in those, ZrN and TaN, and neither had a silicide or an antisite. An added guest in a conducting compound has many forms. Too few measurements could be compared to pass or fail our changes to cohesion in conducting compounds. r²SCAN had the right sign for 0 of 2 guests that mechanical tests find to strengthen NiAl's boundaries, or for 2 of 2 with the guest left where the cut finds it. No other compound was checked."], "members": [{"member": "Σ3 (112)[1-10] symmetric tilt boundary", "r²SCAN": -1.62, "PBEsol": -1.64, "RPBE": -1.63}, {"member": "Σ5 (310)[001] symmetric tilt boundary", "r²SCAN": -0.91, "PBEsol": -0.95, "RPBE": -1.09}, {"member": "Σ3 (111)[1-10] symmetric tilt boundary", "note": "So its faces are metastable, and the value of a guest that disturbs them is unsure by up to about 0.3 eV. ", "r²SCAN": -1.92, "PBEsol": -1.92, "RPBE": -1.92}], "agreement": {"margin": 0.05, "all methods": {"on_each_member's_sign": {"agree": 3, "disagree": 0}, "on_each_pair's_order": {"agree": 3, "disagree": 0}}, "PBEsol against r²SCAN": {"on_each_member's_sign": {"agree": 3, "disagree": 0}, "on_each_pair's_order": {"agree": 3, "disagree": 0}, "mean_difference": -0.02, "mean_absolute_difference_as_percent_of_the_mean_size": 1.3, "mean_absolute_difference_in_changes_between_members_as_percent_of_their_mean_size": 4.0}, "RPBE against r²SCAN": {"on_each_member's_sign": {"agree": 3, "disagree": 0}, "on_each_pair's_order": {"agree": 3, "disagree": 0}, "mean_difference": -0.0633, "mean_absolute_difference_as_percent_of_the_mean_size": 4.3, "mean_absolute_difference_in_changes_between_members_as_percent_of_their_mean_size": 17.8}}}]}